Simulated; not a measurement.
{"formula": "FeNiAl2", "space_group": "P4/mmm", "property": "orbital make-up of the electronic states", "method": {"name": "r²SCAN, with Löwdin's projections of the states", "program": "our DFT code", "known_error": "In our tests on 61 crystals, our DFT code and VASP agreed within 0.05 eV on a centre and 1 point on a share nine times in ten, but another choice of orbitals often changes a share by 10 to 60% of itself, and typically moves a centre by 0.1 eV, or by 0.3 for an early metal's d and 0.7 for a metal's p."}, "notes": ["Our DFT code projects the states on free atoms' orbitals, made orthogonal by Löwdin's method, and our own script averages over energy, so counts and shares are approximate.", "A shell's centre is the mean energy of the middle 80% of its filled states, over all its element's atoms, and its marks are the means around their 10% and 90% points. Its count includes its share of the bonds, so a formally empty shell has one too.", "Energies are from the Fermi level, and states are counted down to −12 eV, or −17 for Al 3p. A shell may have gaps between its marks, so its centre is a mean and needn't be a level. Weight in a distant band can pull a mark far out, and the centre too.", "Densities of states are of both spins, and are converged to about 5%, except beside narrow peaks and in dips. Those at the Fermi level are averaged over about 0.1 eV, so beside a steep edge they take in its tail.", "The rest of the states lies in shells that aren't named, such as most elements' outer s, or in no orbital, as between the atoms. Most metals' empty p shells aren't projected on, so their neighbours' counts and shares take in part of that weight.", "The remaining notes are on the crystal's structure and ground state.", "r²SCAN puts the magnetic metals Cr, Fe and Co too low in energy beside many of their compounds, so one that has been made can seem unstable, most of all where that element is among its competing phases.", "r²SCAN can give a metal moments that are too large, or that the real one lacks, and can choose the wrong order."], "caution": "The crystal's structure or ground state is in some doubt; see the notes after the results.", "structure": {"cell": {"a": 2.873, "c": 5.7}, "sites": [["Fe", "1a", 0, 0, 0], ["Ni", "1b", 0, 0, 0.5], ["Al", "2h", 0.5, 0.5, 0.2418]], "relaxed_in": "r²SCAN", "starting_structure": "a calculated one from the Open Quantum Materials Database"}, "values": {"filled_shells": {"Fe 3d": {"electrons_per_atom": 7.1, "centre_eV": -1.44, "lower_mark_eV": -3.7, "upper_mark_eV": -0.3}, "Ni 3d": {"electrons_per_atom": 8.9, "centre_eV": -2.25, "lower_mark_eV": -3.9, "upper_mark_eV": -1.0}, "Al 3p": {"electrons_per_atom": 2.4, "centre_eV": -4.1, "lower_mark_eV": -8.0, "upper_mark_eV": -1.1}}, "states_at_the_fermi_level_per_eV_per_atom": 0.51, "mean_states_per_eV_per_atom_in_ranges_from_the_fermi_level": {"−1.5 to 0 eV": 1.06, "−0.3 to 0 eV": 0.99, "0 to 0.3 eV": 0.33, "0 to 1.5 eV": 0.31}, "shares_at_the_fermi_level_percent": {"Fe 3d": 59, "Ni 3d": 20, "Al 3p": 13, "the rest": 8}, "states_at_the_fermi_level_per_eV_per_atom_of_its_element": {"Fe 3d": 1.21, "Ni 3d": 0.4, "Al 3p": 0.14}}, "ground_state": {"method": "r²SCAN", "program": "our DFT code", "energy_above_hull_meV_per_atom": 51, "magnetic_order": "antiferromagnetic", "kind_of_order_is_decided_in_this_method": false}, "notes_on_the_results": {"notes": ["Within 1.5 eV of the Fermi level the density of states, per eV and atom and averaged over about 0.1 eV, is highest (1.61) at the lower end of that range. Within 1.5 eV of the Fermi level it is lowest (0.25) at +0.60 eV.", "The remaining notes are on the crystal's structure and ground state.", "Another structure of this formula, one from OQMD in space group P4/mmm too but with its atoms arranged differently, lies 38 meV per atom below the crystal.", "The magnetic order is undecided, since the lowest states are too close to rank with confidence."]}, "run_times": {"this_property": ["Our DFT code, r²SCAN single point with density of states (8 atoms, 486 k-points, 3,072-point k-mesh for the density of states, spin-polarised): 28 s on 16 vCPUs (Intel Xeon)."]}}